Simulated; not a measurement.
{"formula": "Ca3Fe2Si3O12", "space_group": "Ia-3d", "property": "relaxed structure and ground state", "method": {"name": "PBE0", "program": "dft", "in_general": "The crystal is relaxed with density functional theory in a plane-wave PAW code, using PBE0, a hybrid functional with a quarter of exact exchange, with spin. DFT starts from a learned potential's guess (PET-MAD or PET-OMat) where that lies near the starting structure, and from the starting structure too where the guess goes far. A few collinear magnetic orders are tried wherever a moment survives, and the relaxation keeps the starting symmetry unless such an order lowers it. All this is at 0 K, for perfectly ordered crystals, without zero-point energy, spin–orbit coupling, a Hubbard U or long-range dispersion forces. Here r²SCAN relaxes each crystal first and searches its magnetic orders. PBE0 then relaxes it again on a coarser k-mesh, and its energy is corrected to the usual mesh by the change that r²SCAN shows between the two. In HSE06, where we tested it, that leaves an error of about 2 meV per atom in an insulator, and up to 20 in a metal. Where both functionals give a crystal no moments and a gap of over 0.15 eV, and r²SCAN shows that the coarser mesh displaces its structure, that is corrected in the same way."}, "values": {"volume_Å3_per_atom": 10.97, "density_g_per_cm3": 3.85, "formation_energy_eV_per_atom": -2.808, "band_gap_eV": 4.77, "least_direct_gap_eV": 4.77, "magnetic_order": "antiferromagnetic", "net_spin_moment_μB_per_formula_unit": 0.0, "largest_atomic_spin_moment_μB": 4.1}, "structure": {"cell": {"a": 12.063}, "sites": [["Ca", "24c", 0.125, 0, 0.25], ["Fe", "16a", 0, 0, 0], ["Si", "24d", 0.375, 0, 0.25], ["O", "96h", 0.0393, 0.0482, 0.6556]], "relaxed_in": "PBE0", "starting_structure": "a measured one from the Crystallography Open Database", "before_relaxation": {"space_group": "Ia-3d", "cell": {"a": 12.064}, "sites": [["Ca", "24c", 0.125, 0, 0.25], ["Fe", "16a", 0, 0, 0], ["Si", "24d", 0.375, 0, 0.25], ["O", "96h", 0.0393, 0.0486, 0.6554]]}}, "measured": ["Measured at an unlisted temperature: a = 12.064 Å (Pilati et al., Acta Crystallographica B, 1996; COD 2101484). The relaxed volume is the same. In the measured cell, the relaxed fractional coordinates put every atom within 0.01 Å of its measured place."], "notes_on_the_results": {"notes": ["Relaxed Ca₃Fe₂Si₃O₁₂: space group Ia-3d, 80 atoms in the primitive cell, 10.97 Å³ per atom, 3.85 g/cm³", "Neighbours: Ca has 8 O (4 at 2.36 and 4 at 2.51 Å). Fe has 6 O at 2.02 Å [FeO₆ octahedron]. Si has 4 O at 1.64 Å [SiO₄ tetrahedron, angles 102 to 113°]. O has 1 Si at 1.64 Å, 1 Fe at 2.02 Å (Si–O–Fe 134°) and 2 Ca at 2.36 and 2.51 Å. The shortest Ca–Si distance is 3.02 Å, Ca–Fe 3.37 Å, Fe–Si 3.37 Å, Ca–Ca 3.69 Å and Si–Si 3.69 Å.", "Formation energy: −2.808 eV per atom, from fcc Ca (space group Fm-3m), ferromagnetic bcc Fe (space group Im-3m), Si (space group Fd-3m) and O₂ molecules.", "Magnetism: antiferromagnetic, with no net moment. Spins are opposed in half of the Fe–Fe pairs at 5.22 Å and in 2/3 at 6.03 Å. The moments within atomic spheres, whose radii are about 0.4 of each atom's shortest bond and so grow with it, are Fe ±4.10, O ±0.08 μB. r²SCAN searched the magnetic orders from 15 collinear starts, and its best with opposed spins was then relaxed in PBE0, as were parallel spins. In PBE0 it lies 10.8 meV per Fe below them. The hybrid's coarser k-mesh shifts r²SCAN's own difference between the two by 11 meV per Fe, and may shift the hybrid's by much of that. So that difference isn't given as the energy between orders. In r²SCAN itself, the best order with opposed spins lies 10.1 meV per Fe below parallel spins.", "r²SCAN had relaxed the crystal to 10.98 Å³ per atom.", "Band gap (PBE0): 4.77 eV, direct, at Γ. The valence bands are as high at N, to within 0.01 eV. On this structure r²SCAN's gap is 2.01 eV, and direct."]}, "run_times": {"this_calculation": ["The learned potential PET-OMat, first guess at the structure, which DFT may not use (80 atoms): 8 s on 4 vCPUs (Intel Xeon).", "r²SCAN single point, 21 runs (80 atoms, spin-polarised): from 12 s (2×2×2 k-mesh, light settings) to 4.6 min (4×4×4 k-mesh) on 16 vCPUs, summing to 17 min.", "r²SCAN single point, 3 runs (80 atoms): from 14 s (2×2×2 k-mesh, light settings) to 25 s (2 k-points, spin-polarised) on 4 vCPUs (AMD EPYC), summing to 62 s.", "r²SCAN relaxation (80 atoms, 3×3×3 k-mesh, spin-polarised, 5 steps): 46 s on 16 vCPUs (Intel Xeon).", "PBE0 single point, 2 runs (80 atoms, 2 k-points, spin-polarised): 62 to 71 s each on 16 vCPUs (AMD EPYC).", "PBEsol+U single point (80 atoms, 2×2×2 k-mesh, spin-polarised): 15 s on 16 vCPUs (AMD EPYC).", "PBEsol+U single point (80 atoms, 2×2×2 k-mesh, spin-polarised): 26 s on 4 vCPUs (AMD EPYC).", "PBE0 single point, 2 runs (80 atoms, 2 k-points, spin-polarised): 6.1 to 6.3 min each on 16 vCPUs (AMD EPYC).", "PBE0 relaxation, 2 runs (80 atoms, 2 k-points, spin-polarised, 4 steps): 91 s to 2.9 min each on 16 vCPUs.", "r²SCAN single point with band energies, 2 runs (80 atoms, 45 k-points, spin-polarised): 50 s (bands at 13 k-points) and 66 s (bands at 14 k-points) on 16 vCPUs (Intel Xeon).", "PBE0 single point with band energies (80 atoms, 4 k-points, bands at 1 k-point, spin-polarised): 83 s on 32 vCPUs (AMD EPYC).", "Together these used 11 vCPU-hours."]}}